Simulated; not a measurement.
{"formula": "Ti8AlC4", "space_group": "I4/m", "property": "Bader charges", "method": {"name": "r²SCAN, with Bader's analysis of the density", "program": "our DFT code", "known_error": "In our tests on over 100 crystals, our DFT code's and VASP's mean charges of an element differed by 0.01 e in the median, and by about 0.3 e at most, in perchlorates, where our DFT code's match a calculation with all the electrons."}, "notes": ["Sites are numbered by element in the order of the structure's list, and are given only where an element's atoms differ by 0.05 e or more.", "A Bader charge is not an oxidation state: in a salt it's usually smaller, and in an alloy it also counts how the atoms share the space.", "Our own script averages the atoms' charges, and gives any maximum of the density on a bond between two like atoms of a non-metal or metalloid to those atoms.", "Electrons between the atoms, as in an electride, count as an atom's unless the density has a maximum there."], "values": {"mean_charges_e": {"Ti": 1.3, "Al": -1.36, "C": -2.26}, "charges_of_unlike_sites_e": {"Ti1": 1.24, "Ti2": 1.36}, "mean_basin_volumes_Å3": {"Ti": 11.3, "Al": 28.1, "C": 14.0}}, "structure": {"cell": {"a": 10.59, "c": 3.114}, "sites": [["Ti", "8h", 0.0417, 0.3416, 0], ["Ti", "8h", 0.3113, 0.3517, 0], ["Al", "2a", 0, 0, 0], ["C", "8h", 0.1548, 0.6764, 0]], "relaxed_in": "r²SCAN", "starting_structure": "a calculated one from the Alexandria database"}, "ground_state": {"method": "r²SCAN", "program": "our DFT code", "energy_above_hull_meV_per_atom": 34, "magnetic_order": "none"}, "run_times": {"this_property": ["Our DFT code, r²SCAN single point with Bader charges (13 atoms, 625 k-points): 11 s on 16 vCPUs (AMD EPYC)."]}}